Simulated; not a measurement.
{"formula": "HoPt2Si", "space_group": "Pnma", "property": "surface energy and work function", "of": {"face": "(0 1 0)", "terminations": ["half a plane of Pt, with Pt at 0.70 Å beneath it as cut", "half a plane of Pt, with HoSi at 1.38 Å beneath it as cut"]}, "method": {"name": "r²SCAN on a slab", "program": "our DFT code", "known_error": "In our r²SCAN tests, work functions were 0.2 eV too low on average and up to 0.7 (37 faces of 16 crystals), and five elements' mean surface energies within 21% of measurement; compounds' are untested."}, "notes": ["The surface stress is rough: in our test on one face of a metal, it went from 0.8 to 1.9 N/m with the mesh and the thickness.", "The cut leaves half of one plane on each side, and a face that ends in a whole plane can have very different values.", "The slab's two sides differ, so its energy and stress are their means, and any pair of numbers is in the order of the terminations.", "The slab is bare and stoichiometric. A learned potential (PET-OMat) chose its cut and starting positions, from which r²SCAN relaxed it, with its middle held. A reconstruction may have been missed, and no other thickness was tried.", "The values leave out spin–orbit coupling.", "The remaining notes are on the crystal's structure and ground state.", "Ho is calculated as trivalent, with its 4f electrons held in the core, so their moment and levels are left out. Its PAW file is pslibrary's, regenerated with an added f projector that was set by agreement with VASP.", "The ground state's values with spin–orbit coupling are our DFT code's without it, plus the changes that VASP finds in r²SCAN, since our DFT code can't add it with our PAW files that hold 4f electrons in the core."], "structure": {"cell": {"a": 7.257, "b": 6.917, "c": 5.489}, "sites": [["Ho", "4c", 0.0262, 0.25, 0.1376], ["Pt", "8d", 0.1815, 0.0507, 0.5908], ["Si", "4c", 0.3792, 0.25, 0.8632]], "relaxed_in": "r²SCAN", "starting_structure": "a calculated one from the Materials Project", "slab": {"atoms": 32, "thickness_A": 13.8, "surface_cell": {"a": 5.49, "b": 7.26, "gamma": 90.0}}}, "values": {"mean_surface_energy_J_per_m2": 1.93, "work_function_eV": [4.56, 3.95], "mean_tensile_surface_stress_averaged_over_directions_N_per_m": -0.1, "outer_atoms_move_out_from_slab_middle_A": [{"Pt": -0.23}, {"Pt": -0.21}]}, "ground_state": {"method": "r²SCAN", "program": "our DFT code", "energy_above_hull_meV_per_atom": 0, "magnetic_order_without_4f_moments": "none"}, "notes_on_the_results": {"notes": ["The cut breaks 22.6 Ho–Pt (2.97 to 3.49 Å), 12.6 Pt–Si (2.47 to 2.60 Å) and 10.0 Pt–Pt (2.76 to 3.00 Å) bonds per nm², for the two new faces together.", "Another cut of this face gives 1.9 J/m², as the mean of its two sides."]}, "run_times": {"this_property": ["The learned potential PET-OMat, first guess at the structure, which DFT may not use (16 atoms): 13 s on 4 vCPUs (AMD EPYC).", "The learned potential PET-OMat, screening and relaxations of candidate slabs, 3 runs (at most 112 atoms): from 61 s (1 face) to 3.6 min (13 faces) on 16 vCPUs (AMD EPYC), summing to 5.8 min.", "Our DFT code, r²SCAN relaxation in a fixed cell, 4 runs (cell with vacuum): from 69 s (32 atoms, 42 k-points, 4 steps) to 3.5 min (48 atoms, 24 k-points, 6 steps) on 16 vCPUs (Intel Xeon), summing to 8.4 min.", "Our DFT code, r²SCAN single point, 7 runs: from 26 s (16 atoms, 720 k-points) to 3.0 min (32 atoms, 80 k-points, cell with vacuum) on 16 vCPUs (Intel Xeon), summing to 11 min.", "Together these used 6.7 vCPU-hours.", "These runs were for 4 cuts of its faces together."]}}